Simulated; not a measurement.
{"formula": "Y2CuIn8", "space_group": "P4/mmm", "property": "electric field gradients and quadrupole couplings", "method": {"name": "r²SCAN", "program": "dft", "known_error": "In our tests on 74 crystals, 83 quadrupole couplings of various elements lay typically 10% from the measured ones, and within 25% four times in five, though small ones can be far off."}, "notes": ["The gradients are for atoms at rest. Vzz is the tensor's principal value of largest size. A coupling is the size of eQVzz/h, for the isotope's tabulated quadrupole moment Q (Stone, IAEA, INDC(NDS)-0833, 2021). A site's number counts its element's sites in the structure's order.", "Spin–orbit coupling is left out, which can move the gradients at and beside In. In our tests it moved some heavy elements' by next to nothing, and Bi's in Bi₂Se₃ by over half."], "caution": "Some of these results are doubtful; see the notes after them.", "structure": {"cell": {"a": 4.658, "c": 11.991}, "sites": [["Y", "2g", 0, 0, 0.3123], ["Cu", "1a", 0, 0, 0], ["In", "2e", 0, 0.5, 0.5], ["In", "2h", 0.5, 0.5, 0.3073], ["In", "4i", 0, 0.5, 0.1234]], "relaxed_in": "r²SCAN", "starting_structure": "a calculated one from the Alexandria database"}, "values": {"sites": {"Y": {"Vzz_1e21_V_per_m2": -0.17, "asymmetry": 0.0}, "Cu": {"Vzz_1e21_V_per_m2": 0.38, "asymmetry": 0.0, "Vzz_axis": "along c", "isotope": "63Cu", "quadrupole_coupling_size_MHz": 2.01, "highest_NQR_line_MHz": 1.01}, "In1": {"Vzz_1e21_V_per_m2": 13.7, "asymmetry": 0.12, "isotope": "115In", "quadrupole_coupling_size_MHz": 256, "highest_NQR_line_MHz": 42.6}, "In2": {"Vzz_1e21_V_per_m2": 10.8, "asymmetry": 0.0, "isotope": "115In", "quadrupole_coupling_size_MHz": 202, "highest_NQR_line_MHz": 33.6}, "In3": {"Vzz_1e21_V_per_m2": 13.1, "asymmetry": 0.01, "isotope": "115In", "quadrupole_coupling_size_MHz": 245, "highest_NQR_line_MHz": 40.8}}}, "ground_state": {"method": "r²SCAN", "program": "dft", "energy_above_hull_meV_per_atom": 19, "magnetic_order": "none"}, "notes_on_the_results": {"notes": ["At Cu, a coarser mesh of k-points changes the gradient by 15%.", "By Löwdin's projections, Cu's d orbitals hold 9.73 electrons, and dxy + dx²−y² − (dxz + dyz)/2 − dz² is 0.00, with z along the axis of Vzz. These counts move charge from anions to cations, so they compare only between sites with like neighbours, and to about 0.03 electron. A positive imbalance makes Vzz more positive, but uneven p orbitals, which aren't counted, often outweigh it.", "At Y, In1, In2 and In3, a coarser mesh of k-points may change the gradient by up to a quarter, or by 0.04 × 10²¹ V/m² where it is small."]}, "run_times": {"this_property": ["r²SCAN single point with electric field gradients (11 atoms, 726 k-points): 13 s on 16 vCPUs (AMD EPYC).", "r²SCAN single point with electric field gradients (11 atoms, 384 k-points): 24 s on 4 vCPUs (AMD EPYC).", "r²SCAN single point (11 atoms, 324 k-points): 32 s on 4 vCPUs (AMD EPYC).", "Together these used 7.2 vCPU-minutes."]}}